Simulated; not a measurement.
{"formula": "Ba5PtSb2", "space_group": "Pnma", "property": "Mössbauer parameters", "of": {"nucleus": "121Sb"}, "method": {"name": "r²SCAN+rVV10", "program": "dft", "known_error": "These runs use the DFT code's usual PAW data, as the ground state did."}, "notes": ["The parameters are for atoms at rest. Velocities are for the γ ray of 37.13 keV. The coupling is eQVzz, for the ground level's tabulated quadrupole moment Q of −543 mb (Stone, IAEA, INDC(NDS)-0833, 2021).", "The hyperfine field rests on the calculated magnetic order, leaves out its orbital and dipolar parts, and isn't given as a value. At Sb in Pd₂MnSb it was 15% too large (Phys. Rev. C 13, OSTI 7362589).", "Spin–orbit coupling is left out, which can move the gradients at and beside Pt and Sb. In our tests it moved some heavy elements' by next to nothing, and Bi's in Bi₂Se₃ by over half.", "The gradients are those of the magnetic state, whose order, uneven filling of the orbitals or slight distortion can give a site a gradient or an asymmetry that the structure's symmetry forbids."], "caution": "The crystal's structure or ground state is in some doubt; see the notes after the results.", "structure": {"cell": {"a": 13.669, "b": 10.268, "c": 8.851}, "sites": [["Ba", "4c", 0.0013, 0.25, 0.04], ["Ba", "4c", 0.199, 0.25, 0.6277], ["Ba", "4c", 0.2924, 0.25, 0.1471], ["Ba", "8d", 0.0751, 0.5233, 0.3102], ["Pt", "4c", 0.0113, 0.25, 0.4373], ["Sb", "8d", 0.1684, 0.0058, 0.9207]], "relaxed_in": "r²SCAN+rVV10", "starting_structure": "a guess, made by putting other elements into another crystal's structure, and relaxing or resizing it with learned potentials"}, "values": {"sites": {"Sb": {"isomer_shift_mm_per_s": 1.19, "quadrupole_coupling_mm_per_s": -2.34, "Vzz_1e21_V_per_m2": 5.34, "asymmetry": 0.17, "Vzz_axis": "at 89° to its shortest bond (to Ba)", "contact_hyperfine_field_T": null}}}, "ground_state": {"method": "r²SCAN+rVV10", "program": "dft", "energy_above_hull_meV_per_atom": 0, "magnetic_order": "ferromagnetic", "kind_of_order_is_decided_in_this_method": false}, "notes_on_the_results": {"notes": ["At Sb the calculation gives a contact hyperfine field of +0.6 T, counted as positive along the crystal's net spin moment.", "The isomer shift is against InSb, from the density at the nucleus by a straight line that is fitted to the measured shifts of 16 sites. How well it ranks similar crystals hasn't been tested.", "The remaining notes are on the crystal's structure and ground state.", "The magnetic order is undecided, since the lowest states are too close to rank with confidence. DFT often gives a metal weak moments that the real one lacks, so this one's may not be real."]}, "run_times": {"this_property": ["r²SCAN+rVV10 single point with electric field gradients (32 atoms, 90 k-points, spin-polarised): 12 min on 16 vCPUs (Intel Xeon).", "r²SCAN+rVV10 single point with electric field gradients on a coarser k-mesh as a check (32 atoms, 54 k-points, spin-polarised): 4.8 min on 16 vCPUs (Intel Xeon).", "Together these used 4.4 vCPU-hours."]}}